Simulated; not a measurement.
{"formula": "Y2Ir2Ge", "space_group": "C2/c", "property": "band gap", "method": {"name": "HSE06, without phonons or spin–orbit coupling", "program": "dft", "known_error": "In our tests HSE06 closed several narrow gaps, of up to 0.3 eV, and an optical one of 0.75 eV. A zero can also be false where the real crystal has a lower symmetry."}, "structure": {"cell": {"a": 9.822, "b": 5.449, "c": 7.704, "beta": 102.9}, "sites": [["Y", "8f", 0.1477, 0.1444, 0.1492], ["Ir", "8f", 0.1336, 0.3651, 0.5003], ["Ge", "4e", 0, 0.6358, 0.25]], "relaxed_in": "r²SCAN", "starting_structure": "a calculated one from the Alexandria database"}, "values": {"band_gap_eV": 0.0, "band_gap_with_spin_orbit_eV": null}, "ground_state": {"method": "r²SCAN", "program": "dft", "energy_above_hull_meV_per_atom": 5, "band_gap_eV": 0.0, "band_gap_with_spin_orbit_eV": 0.0, "magnetic_order": "none"}, "notes_on_the_results": {"notes": ["HSE06 with spin–orbit coupling wasn't run, since so plain a metal would have no gap with it either."]}, "run_times": {"this_property": ["HSE06 single point with band energies (10 atoms, 75 k-points, bands at 14 k-points): 36 s on 16 vCPUs (AMD EPYC)."]}}